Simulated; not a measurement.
{"formula": "Sr6AgGa", "space_group": "I4/mmm", "property": "magnetic ground state among collinear orders", "method": {"name": "r²SCAN", "program": "dft", "known_error": "On metals with no moment on V to Ni or in an f shell in our tests, it told rightly whether a magnet has a net moment or is an antiferromagnet in 4 of 7, gave moments to 7 of 18 that have no magnetic order, and made weak magnets' moments several times too large. Its competing phases and elements may have used any of our builds. Put on one zero, their energies agreed within 0.13 meV per atom in nine of ten, but about one magnetic run in fifty ended in another state."}, "notes": ["The moments are spins alone, and a site's is that within a sphere whose radius is about 0.4 of its atom's shortest bond."], "caution": "Some of these results are doubtful; see the notes after them.", "structure": {"cell": {"a": 5.632, "c": 21.216}, "sites": [["Sr", "4e", 0, 0, 0.2522], ["Sr", "8g", 0, 0.5, 0.0875], ["Ag", "2a", 0, 0, 0], ["Ga", "2b", 0, 0, 0.5]], "relaxed_in": "r²SCAN", "starting_structure": "a calculated one from the Alexandria database"}, "values": {"magnetic_order": "antiferromagnetic", "kind_of_order_is_decided_in_this_method": true, "net_moment_μB_per_formula_unit": 0.0, "site_moments_μB": {"Ag": [0.03, -0.03], "Ga": [0.2, -0.2]}}, "ground_state": {"method": "r²SCAN", "program": "dft", "energy_above_hull_meV_per_atom": 32}, "notes_on_the_results": {"notes": ["By their coarse meshes of k-points, the list's energies can be several meV off.", "Spins are parallel out to 11.26 Å, and opposed in all of the Ga–Ga pairs at 11.33 Å and in none at 12.59 Å. The spins form alternating (001) layers, 10.6 Å apart. Only some starts reach its moments, and DFT often gives such a metal moments that the real one lacks, so this one's may not be real.", "This is the lowest state found from five collinear starts. The list's distances and energies, per Ga, are from rougher runs with fewer k-points, on the structure relaxed from parallel spins. With the two compared states relaxed and with the full k-points, this state lies 80 meV per Ga below the state without moments."]}}